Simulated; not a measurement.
{"formula": "HfTi2C2", "space_group": "R-3m", "property": "surface energy and work function", "of": {"face": "(0 1 -1 2)", "termination": "Ti, with C at 0.64 Å beneath it as cut"}, "method": {"name": "r²SCAN on a slab", "program": "dft", "known_error": "In our r²SCAN tests, work functions were 0.2 eV too low on average and up to 0.7 (37 faces of 16 crystals), and five elements' mean surface energies within 21% of measurement; compounds' are untested."}, "notes": ["The surface stress is rough: in our test on one face of a metal, it went from 0.8 to 1.9 N/m with the mesh and the thickness.", "The slab is bare and stoichiometric. A learned potential (PET-OMat) chose its cut and starting positions, from which r²SCAN relaxed it. A reconstruction may have been missed, and no other thickness was tried.", "The values leave out spin–orbit coupling."], "structure": {"cell": {"a": 3.163, "c": 22.77}, "sites": [["Hf", "3a", 0, 0, 0], ["Ti", "6c", 0, 0, 0.2246], ["C", "6c", 0, 0, 0.3958]], "relaxed_in": "r²SCAN", "starting_structure": "a calculated one from the Alexandria database", "slab": {"atoms": 30, "thickness_A": 16.0, "surface_cell": {"a": 3.16, "b": 7.81, "gamma": 90.0}}}, "values": {"surface_energy_J_per_m2": 2.44, "work_function_eV": 2.79, "tensile_surface_stress_averaged_over_directions_N_per_m": 1.8, "outer_atoms_move_out_from_slab_middle_A": {"Ti": -0.36}}, "ground_state": {"method": "r²SCAN", "program": "dft", "energy_above_hull_meV_per_atom": 71, "magnetic_order": "none"}, "notes_on_the_results": {"notes": ["The cut breaks 24.3 Ti–Ti (3.16 to 3.21 Å), 16.2 Hf–Ti (3.08 Å), 8.1 Hf–C (2.31 Å), 8.1 Hf–Hf (3.16 Å) and 8.1 Ti–C (2.11 Å) bonds per nm², for the two new faces together."]}, "run_times": {"this_property": ["The learned potential PET-OMat, first guess at the structure, which DFT may not use (5 atoms): 11 s on 4 vCPUs (AMD EPYC).", "The learned potential PET-OMat, screening and relaxations of candidate slabs, 3 runs (at most 112 atoms): from 32 s (1 face) to 1.7 min (14 faces) on 16 vCPUs, summing to 2.9 min.", "r²SCAN relaxation in a fixed cell (10 atoms, 144 k-points, cell with vacuum, 3 steps): 8 s on 4 vCPUs (AMD EPYC 9R45).", "r²SCAN single point, 2 runs: 12 s (10 atoms, 324 k-points, cell with vacuum) and 64 s (5 atoms, 2,916 k-points) on 4 vCPUs.", "r²SCAN relaxation in a fixed cell, 3 runs (cell with vacuum): from 28 s (30 atoms, 60 k-points, 6 steps) to 2.5 min (30 atoms, 60 k-points, 8 steps) on 16 vCPUs, summing to 4.2 min.", "r²SCAN single point, 4 runs: from 43 s (10 atoms, 1,512 k-points) to 3.5 min (60 atoms, 63 k-points, cell with vacuum) on 16 vCPUs (Intel Xeon), summing to 7.0 min.", "r²SCAN single point, 2 runs (5 atoms): 88 s (3,024 k-points) and 91 s (3,150 k-points) on 4 vCPUs (Intel Xeon).", "Together these used 4.1 vCPU-hours.", "These runs were for 4 cuts of its faces together."]}}